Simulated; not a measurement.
{"formula": "Sb2O5", "space_group": "Cmmm", "property": "band gap", "method": {"name": "HSE06, without phonons or spin–orbit coupling, but for the values that name the coupling", "program": "dft", "known_error": "In our tests on 31 oxides and halides of Zn, Cd, Ga, In, Ge, Sn or Sb, HSE06's gap was nearly always narrower than the measured one, by 0.55 eV on average."}, "notes": ["HSE06's band edges were sought on its k-mesh, at points where the ground state's bands lie at or near their edges, and where its own levels pointed to a narrower gap. So a place that symmetry doesn't fix is usually taken from those bands, and is only rough.", "The change that spin–orbit coupling makes to the gap is from HSE06 made self-consistent with it.", "Coordinates of k are in the reciprocal axes of the conventional cell."], "caution": "The crystal's structure or ground state is in some doubt; see the notes after the results.", "values": {"band_gap_eV": 1.28, "gap_type": "indirect", "valence_top_at": "near k = (0.45, 0.17, 0.5)", "conduction_bottom_at": "Γ", "least_direct_gap_eV": 2.06, "least_direct_gap_at": "Γ", "band_gap_with_spin_orbit_eV": 1.29, "least_direct_gap_with_spin_orbit_eV": 2.06}, "measured": ["Measured on Sb2O5 (phase not stated): band gap 3.0 eV (anodic passive film on the metal)."], "structure": {"cell": {"a": 3.906, "b": 12.808, "c": 3.787}, "sites": [["Sb", "4i", 0, 0.1479, 0], ["O", "2a", 0, 0, 0], ["O", "4i", 0, 0.3124, 0], ["O", "4j", 0, 0.1523, 0.5]], "relaxed_in": "r²SCAN", "starting_structure": "a calculated one from the Materials Project"}, "ground_state": {"method": "r²SCAN", "program": "dft", "energy_above_hull_meV_per_atom": 90, "band_gap_eV": 0.26, "band_gap_with_spin_orbit_eV": 0.27, "magnetic_order": "none"}, "notes_on_the_results": {"notes": ["The remaining notes are on the crystal's structure and ground state.", "The crystal's relaxation began in space group Pmmn with 14 atoms in the primitive cell, and ended within 0.03 Å of the higher symmetry of space group Cmmm.", "The crystal lies 90 meV per atom above another structure of this formula, a measured one (COD 9011205) in space group C2/c."]}, "run_times": {"this_property": ["HSE06 single point with band energies, 2 runs (7 atoms): 5 s (36 k-points, bands at 1 k-point) and 13 s (189 k-points, bands at 5 k-points) on 16 vCPUs (AMD EPYC).", "HSE06+SOC single point with band energies (7 atoms, 36 k-points, bands at 1 k-point): 16 s on 16 vCPUs (AMD EPYC).", "Together these used 9.1 vCPU-minutes."]}}